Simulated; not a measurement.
{"formula": "Ca3Au2Zn2P4", "space_group": "P-3m1", "property": "band gap", "method": {"name": "HSE06, without phonons or spin–orbit coupling, but for the values that name the coupling", "program": "dft", "known_error": "In our tests HSE06 closed several narrow gaps, of up to 0.3 eV, and an optical one of 0.75 eV. A zero can also be false where the real crystal has a lower symmetry."}, "caution": "The crystal's structure or ground state is in some doubt; see the notes after the results.", "values": {"band_gap_eV": 0.0, "band_gap_with_spin_orbit_eV": 0.0}, "structure": {"cell": {"a": 4.181, "c": 14.682}, "sites": [["Ca", "1a", 0, 0, 0], ["Ca", "2c", 0, 0, 0.2737], ["Au", "2d", "1/3", "2/3", 0.137], ["Zn", "2d", "1/3", "2/3", 0.5616], ["P", "2d", "1/3", "2/3", 0.393], ["P", "2d", "1/3", "2/3", 0.8627]], "relaxed_in": "r²SCAN", "starting_structure": "a calculated one, made by putting other elements into a structure from the Materials Project or the Crystallography Open Database and relaxing it with the learned potential PET-OMat"}, "ground_state": {"method": "r²SCAN", "program": "dft", "energy_above_hull_meV_per_atom": 21, "band_gap_eV": 0.0, "band_gap_with_spin_orbit_eV": 0.0, "magnetic_order": "none"}, "notes_on_the_results": {"notes": ["The valence and conduction bands overlap, by at least 0.03 eV.", "When HSE06 is made self-consistent with spin–orbit coupling, any gap is still under 0.05 eV.", "The remaining notes are on the crystal's structure and ground state.", "The ground state's bands, in r²SCAN, touch or overlap only slightly, and that functional can close a real gap."]}, "run_times": {"this_property": ["HSE06 single point with band energies (11 atoms, 98 k-points, bands at 5 k-points): 40 s on 16 vCPUs (AMD EPYC).", "HSE06+SOC single point with band energies, 4 runs (11 atoms, 98 k-points): from 2.1 min (bands at 1 k-point) to 4.3 min (bands at 21 k-points) on 32 vCPUs (AMD EPYC), summing to 12 min.", "Together these used 6.8 vCPU-hours."]}}